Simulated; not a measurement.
{"formula": "CrMn2", "space_group": "P-3m1", "property": "relaxed structure and formation energy", "method": {"name": "r²SCAN", "program": "dft", "known_error": "On magnetic metals in our tests, it missed measured formation enthalpies by 0.08 eV per atom and volumes by 2% on average. Its competing phases and elements may have used any of our builds. Put on one zero, their energies agreed within 0.13 meV per atom in nine of ten, but about one magnetic run in fifty ended in another state."}, "notes": ["A learned potential took the relaxation's first steps, and DFT finished it. No distortion of lower symmetry was looked for, except any that an order of spins or orbitals brings, so the crystal may be unstable against one.", "The hull is built from a list of measured and predicted phases of these elements, in the same method. Most of those were relaxed by a learned potential and then loosely by DFT, which in a few left the potential's cell as it was.", "In our tests the cohesive energies of 22 transition metals missed by 0.4 eV per atom on average, and a compound carries its elements' errors in proportion.", "The states at the Fermi level are averaged over about 0.1 eV.", "The formation energy is relative to antiferromagnetic bcc Cr and antiferromagnetic δ-Mn (lower in r²SCAN than its usual form).", "r²SCAN puts the magnetic metals Cr, Fe and Co too low in energy beside many of their compounds, so one that has been made can seem unstable, most of all where that element is among its competing phases. In our tests, the formation energies of CoSb, Co₂P, Zr₂Co, HfCo₂, FeGe, FeSi and Cr₃Si lay about 0.1 to 0.2 eV per atom above measured ones, but those of Pt's alloys with Cr or Fe (CrPt₃, FePt, FePt₃ and Fe₃Pt) lay about as far below.", "r²SCAN can give a metal moments that are too large, or that the real one lacks, and can choose the wrong order.", "r²SCAN's large moments on Cr or Mn made several metals' volumes over 5% too large in our tests."], "caution": "Some of these results are doubtful; see the notes after them.", "structure": {"cell": {"a": 4.346, "c": 2.669}, "sites": [["Cr", "1a", 0, 0, 0], ["Mn", "2d", "1/3", "2/3", 0.328]], "relaxed_in": "r²SCAN", "before_relaxation": {"source": "a calculated one from the Alexandria database", "space_group": "P-3m1", "cell": {"a": 3.997, "c": 2.435}, "sites": [["Cr", "1a", 0, 0, 0], ["Mn", "2d", "1/3", "2/3", 0.2988]]}}, "values": {"formation_energy_eV_per_atom": 0.029, "energy_above_hull_meV_per_atom": 29, "cohesive_energy_eV_per_atom": 3.29, "band_gap_eV": 0.0, "states_at_fermi_level_per_eV_per_atom": 0.68, "unenhanced_sommerfeld_coefficient_mJ_per_K2_per_mol_of_atoms": 1.6, "density_g_per_cm3": 6.16, "volume_Å3_per_atom": 14.55, "magnetic_order": "antiferromagnetic", "kind_of_order_is_decided_in_this_method": true, "net_moment_μB_per_formula_unit": 0.0, "dimensions_of_bonding": 3, "is_polar": false, "nearest_neighbours_Å": {"Cr–Mn": 2.66}, "neighbours": {"Cr": "12 Mn (6 at 2.66 and 6 at 3.08 Å) and 2 Cr at 2.67 Å", "Mn": "6 Cr (3 at 2.66 and 3 at 3.08 Å) and 8 Mn (5 at 2.67 and 3 at 3.06 Å)"}, "lowest_mixture_of_other_formulas": [{"formula": "Mn", "share_of_atoms": 0.667}, {"formula": "Cr", "share_of_atoms": 0.333}], "energy_above_that_mixture_meV_per_atom": 29}, "notes_on_the_results": {"notes": ["No other structure of this formula was found to lie lower.", "Against the structure on which the magnetic orders were first compared, the lowest one's relaxation strains the crystal by up to 3.6% and shifts atoms by up to 0.08 Å."]}, "run_times": {"relaxation_and_ground_state": ["The learned potential PET-OMat, first guess at the structure, which DFT may not use (3 atoms): 14 s on 4 vCPUs (AMD EPYC).", "r²SCAN single point, 2 runs (3 atoms, spin-polarised): 14 s (288 k-points) and 35 s (1,050 k-points, light settings) on 4 vCPUs (Intel Xeon).", "r²SCAN relaxation, 2 runs (3 atoms, spin-polarised): 28 s (1,050 k-points, 5 steps) and 33 s (1,125 k-points, 9 steps) on 4 vCPUs (Intel Xeon).", "r²SCAN relaxation, 7 runs (spin-polarised): from 8 s (6 atoms, 525 k-points, 7 steps) to 29 s (6 atoms, 1,152 k-points, 5 steps) on 16 vCPUs (Intel Xeon), summing to 2.2 min.", "r²SCAN single point, 17 runs (spin-polarised): from 8 s (3 atoms, 975 k-points, light settings) to 27 s (6 atoms, 525 k-points, light settings) on 4 vCPUs (Intel Xeon), summing to 4.5 min.", "r²SCAN single point with band energies (6 atoms, 1,152 k-points, bands at 250 k-points, spin-polarised): 41 s on 16 vCPUs (Intel Xeon).", "Together these used 73 vCPU-minutes."]}}